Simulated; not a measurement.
{"material": "Ag(111) on LiF(110) (rock salt structure)", "family": "metal films on oxides and halides", "design": {"metal": "Ag(111)", "substrate": "LiF(110)"}, "interface": "Ag(111) on LiF(110) (rock salt structure)", "metal_structure": "fcc", "model": "A clean film on a clean face, at 0 K. It is strained to a common cell with at least six of its atoms to a layer, and never to a smaller one or a multiple of that, even where the two lattices match, so it usually meets the face at many different sites. The work of adhesion is the work to part them, or twice the metal's surface energy if that is less. The contact angle follows from it by the Young–Dupré equation.", "method": "r²SCAN+rVV10 with PAW at 450 eV, in the DFT code. The learned potential PET-MAD searched for the face's reconstruction and the film's placing, and DFT relaxed the lowest that it found, with the ceramic's lower half held and the film's outer layers rigid. There is no dipole correction. Each material's crystal and surface energy, and an insulator's band edges, were calculated once beforehand, and aren't among this design's timed runs.", "check_against_measurements": {"summary": "The work of adhesion was compared with published wetting, mostly read at second hand (Harding 1970, Ogino 1973, Li 1992, Gladkikh 2015, and others). Nearly all is of liquid drops, whose works were divided by 0.78, the median ratio of the liquids' measured tensions to the calculated surface energies. On 46 pairs, changes were 0.73 J/m² off, against 0.84 for predicting none, but changes of substrate alone were no better than predicting none, and Fe, Co and Ni on silica came out about 1 J/m² too low. So the least change is supported only for a change of metal. A single contact angle, fitted to all pairs, does better, at 0.60. Pairs that reacted in the laboratory were left out, though some are allowed here, such as Ti on MgO. The angle was not scored, and the height and the barrier are unchecked. Three pairs that were found later, on Y₂O₃ and BaTiO₃, were missed by 0.4 to 0.6 J/m², and leave those figures nearly as they are. Only 16 of the listed crystals were compared, so the rest are unchecked, as are films of Sb, Bi and compounds.", "properties": {"work of adhesion": {"bar": "missed, with an error in a change of 0.73 J/m² where at most 0.45 was allowed, and 73% of signs right where 80% were needed", "least_change_taken_as_resolved": "0.8 J/m²"}}, "failed": {"a work of adhesion's change between two substrates": "an error in a change of 0.68 J/m², against a bar of 0.45 and 0.60 for predicting no change"}}, "work_of_adhesion_J_per_m2": 0.47, "work_to_part_J_per_m2": 0.47, "work_to_part_before_sides_relax_J_per_m2": 0.48, "work_to_part_by_PET_MAD_J_per_m2": 0.32, "given_back_as_sides_relax_J_per_m2": {"film": 0.01, "ceramic": 0.0}, "contact_angle_degrees": 128, "metal_surface_energy_J_per_m2": 1.24, "ceramic_surface_energy_mean_of_both_faces_J_per_m2": 1.05, "first_layer_above_highest_ceramic_atom_angstrom": 2.65, "first_layer_to_nearest_ceramic_atom": {"Ag–F": {"least_angstrom": 2.62, "mean_angstrom": 3.0, "film_atoms": 11, "film_atoms_near_the_least": 6, "near_means_within_angstrom": 0.35}, "Ag–Li": {"least_angstrom": 2.86, "mean_angstrom": 3.09, "film_atoms": 11, "film_atoms_near_the_least": 9, "near_means_within_angstrom": 0.35}}, "in_the_top_angstrom_of_a_cell_of_the_bare_face": "1 F and 1 Li", "area_angstrom2": 78.1, "film_principal_strains": [0.0263, -0.0376], "angle_as_laid_between_film_shortest_in_plane_bond_and_face_shortest_repeat_degrees": 23.0, "k_mesh": [5, 2, 1], "electron_barrier_with_HSE06_edges_eV": 6.09, "ceramic_HSE06_gap_on_its_mesh_eV": 11.8, "barrier_range_over_the_middle_atoms_eV": 0.21, "barrier_definition": "The bulk's HSE06 conduction edge, lined up on the electrostatic potential at the slab's middle atoms, less the slab's r²SCAN+rVV10 Fermi level. The range is the span of those atoms' line-ups. That span is between single sites of a thin, relaxed slab, and isn't the mean's error. In 173 test designs the innermost atoms alone moved the mean by at most about 0.25 eV.", "bulk_HSE06_and_r2SCAN_edges_seconds_on_16_CPUs": 9, "structure_relaxed_by_PET_MAD": {"cell_angstrom": [[2.81, 3.973, 0.0], [-14.048, 7.946, 0.0], [0.0, 0.0, 27.742]], "elements": ["F", "F", "F", "F", "F", "F", "F", "Li", "Li", "Li", "Li", "Li", "Li", "Li", "F", "F", "F", "F", "F", "F", "F", "Li", "Li", "Li", "Li", "Li", "Li", "Li", "F", "F", "F", "F", "F", "F", "F", "Li", "Li", "Li", "Li", "Li", "Li", "Li", "F", "F", "F", "F", "F", "F", "F", "Li", "Li", "Li", "Li", "Li", "Li", "Li", "F", "F", "F", "F", "F", "F", "F", "Li", "Li", "Li", "Li", "Li", "Li", "Li", "F", "F", "F", "F", "F", "F", "F", "Li", "Li", "Li", "Li", "Li", "Li", "Li", "Ag", "Ag", "Ag", "Ag", "Ag", "Ag", "Ag", "Ag", "Ag", "Ag", "Ag", "Ag", "Ag", "Ag", "Ag", "Ag", "Ag", "Ag", "Ag", "Ag", "Ag", "Ag", "Ag", "Ag", "Ag", "Ag", "Ag", "Ag", "Ag", "Ag", "Ag", "Ag", "Ag", "Ag", "Ag", "Ag", "Ag", "Ag", "Ag", "Ag", "Ag", "Ag", "Ag", "Ag"], "positions_angstrom": [[-11.241, 9.934, 5.5], [-8.432, 9.934, 5.5], [-5.622, 5.961, 5.5], [-8.432, 5.961, 5.5], [-2.813, 5.961, 5.5], [-0.003, 1.988, 5.5], [-2.813, 1.988, 5.5], [-11.239, 7.94, 5.62], [-8.429, 7.94, 5.62], [-5.62, 3.967, 5.62], [-5.62, 7.94, 5.62], [-2.81, 3.967, 5.62], [-11.239, 11.913, 5.62], [-0.001, 3.967, 5.62], [-9.836, 7.948, 6.854], [-7.026, 7.948, 6.854], [-4.217, 3.974, 6.854], [-4.217, 7.948, 6.854], [-1.407, 3.974, 6.854], [-12.645, 7.948, 6.854], [1.402, 3.974, 6.854], [-9.837, 9.931, 6.802], [-9.837, 5.958, 6.802], [-4.218, 5.958, 6.802], [-7.028, 5.958, 6.802], [-1.409, 5.958, 6.802], [1.401, 1.984, 6.802], [-1.409, 1.984, 6.802], [-11.238, 9.933, 8.314], [-8.428, 9.933, 8.314], [-5.619, 5.96, 8.314], [-8.428, 5.96, 8.314], [-2.81, 5.96, 8.314], [-0.0, 1.987, 8.314], [-2.81, 1.987, 8.314], [-11.238, 7.946, 8.314], [-8.428, 7.946, 8.314], [-5.619, 3.973, 8.314], [-5.619, 7.946, 8.314], [-2.81, 3.973, 8.314], [0.0, 0.0, 8.314], [-0.0, 3.973, 8.314], [-9.834, 7.947, 9.723], [-7.024, 7.948, 9.722], [-4.214, 3.976, 9.726], [-7.022, 3.976, 9.725], [-1.409, 3.974, 9.726], [-12.644, 7.949, 9.726], [1.402, 3.973, 9.725], [-9.833, 9.934, 9.652], [-9.834, 5.958, 9.65], [-4.214, 5.962, 9.655], [-7.024, 5.962, 9.653], [-1.405, 5.96, 9.657], [1.405, 1.988, 9.653], [-1.406, 1.985, 9.656], [-11.237, 9.937, 11.156], [-8.433, 9.934, 11.156], [-5.614, 5.969, 11.162], [-8.428, 5.96, 11.151], [-2.812, 5.969, 11.162], [-0.013, 1.988, 11.162], [-2.816, 1.984, 11.164], [-11.234, 7.947, 11.19], [-8.438, 7.942, 11.178], [-5.62, 3.982, 11.188], [-5.612, 7.951, 11.183], [-2.811, 3.973, 11.178], [2.808, 3.976, 11.177], [-0.01, 3.968, 11.195], [-9.834, 7.935, 12.544], [-7.034, 7.947, 12.528], [-4.214, 3.979, 12.543], [-7.032, 4.001, 12.545], [-1.42, 3.98, 12.542], [-12.641, 7.971, 12.541], [1.41, 3.955, 12.535], [-9.835, 9.937, 12.374], [-9.83, 5.944, 12.369], [-4.207, 5.966, 12.385], [-7.019, 5.974, 12.378], [-1.409, 5.964, 12.387], [-12.65, 9.937, 12.375], [-1.421, 1.977, 12.389], [-2.321, 9.997, 15.193], [-2.575, 7.107, 15.083], [-4.618, 11.809, 15.034], [-4.868, 8.909, 15.101], [-9.721, 9.64, 15.199], [-7.17, 10.732, 15.147], [-12.029, 11.456, 15.049], [-9.464, 12.521, 15.064], [-14.318, 13.26, 15.15], [-11.76, 14.336, 15.183], [-14.06, 16.134, 14.977], [-4.208, 7.424, 17.518], [-1.651, 8.484, 17.498], [-6.514, 9.211, 17.478], [-3.971, 10.316, 17.493], [-8.811, 11.046, 17.519], [-6.245, 12.106, 17.52], [-11.108, 12.82, 17.495], [-8.573, 13.927, 17.479], [-13.419, 14.66, 17.502], [-13.658, 11.758, 17.522], [-15.976, 13.551, 17.473], [-3.297, 8.812, 19.889], [-3.552, 5.922, 19.889], [-5.595, 10.618, 19.889], [-5.851, 7.728, 19.889], [-7.894, 12.424, 19.889], [-8.149, 9.534, 19.889], [-10.193, 14.23, 19.889], [-10.448, 11.34, 19.889], [-12.491, 16.036, 19.889], [-12.747, 13.146, 19.889], [-15.045, 14.952, 19.889], [-2.36, 10.136, 22.242], [-2.615, 7.247, 22.242], [-4.659, 11.942, 22.242], [-4.914, 9.053, 22.242], [-9.767, 9.775, 22.242], [-7.213, 10.859, 22.242], [-12.066, 11.581, 22.242], [-9.512, 12.665, 22.242], [-14.364, 13.387, 22.242], [-11.81, 14.471, 22.242], [-14.109, 16.277, 22.242]]}, "structure_relaxed_by_DFT": {"cell_angstrom": [[2.81, 3.973, 0.0], [-14.048, 7.946, 0.0], [0.0, 0.0, 27.742]], "elements": ["F", "F", "F", "F", "F", "F", "F", "Li", "Li", "Li", "Li", "Li", "Li", "Li", "F", "F", "F", "F", "F", "F", "F", "Li", "Li", "Li", "Li", "Li", "Li", "Li", "F", "F", "F", "F", "F", "F", "F", "Li", "Li", "Li", "Li", "Li", "Li", "Li", "F", "F", "F", "F", "F", "F", "F", "Li", "Li", "Li", "Li", "Li", "Li", "Li", "F", "F", "F", "F", "F", "F", "F", "Li", "Li", "Li", "Li", "Li", "Li", "Li", "F", "F", "F", "F", "F", "F", "F", "Li", "Li", "Li", "Li", "Li", "Li", "Li", "Ag", "Ag", "Ag", "Ag", "Ag", "Ag", "Ag", "Ag", "Ag", "Ag", "Ag", "Ag", "Ag", "Ag", "Ag", "Ag", "Ag", "Ag", "Ag", "Ag", "Ag", "Ag", "Ag", "Ag", "Ag", "Ag", "Ag", "Ag", "Ag", "Ag", "Ag", "Ag", "Ag", "Ag", "Ag", "Ag", "Ag", "Ag", "Ag", "Ag", "Ag", "Ag", "Ag", "Ag"], "positions_angstrom": [[-11.241, 9.934, 5.5], [-8.432, 9.934, 5.5], [-5.622, 5.961, 5.5], [-8.432, 5.961, 5.5], [-2.813, 5.961, 5.5], [-0.003, 1.988, 5.5], [-2.813, 1.988, 5.5], [-11.239, 7.94, 5.62], [-8.429, 7.94, 5.62], [-5.62, 3.967, 5.62], [-5.62, 7.94, 5.62], [-2.81, 3.967, 5.62], [-11.239, 11.913, 5.62], [-0.001, 3.967, 5.62], [-9.836, 7.948, 6.854], [-7.026, 7.948, 6.854], [-4.217, 3.974, 6.854], [-4.217, 7.948, 6.854], [-1.407, 3.974, 6.854], [-12.645, 7.948, 6.854], [1.402, 3.974, 6.854], [-9.837, 9.931, 6.802], [-9.837, 5.958, 6.802], [-4.218, 5.958, 6.802], [-7.028, 5.958, 6.802], [-1.409, 5.958, 6.802], [1.401, 1.984, 6.802], [-1.409, 1.984, 6.802], [-11.238, 9.933, 8.314], [-8.428, 9.933, 8.314], [-5.619, 5.96, 8.314], [-8.428, 5.96, 8.314], [-2.81, 5.96, 8.314], [0.0, 1.987, 8.314], [-2.81, 1.987, 8.314], [-11.238, 7.946, 8.314], [-8.428, 7.946, 8.314], [-5.619, 3.973, 8.314], [-5.619, 7.946, 8.314], [-2.81, 3.973, 8.314], [0.0, 0.0, 8.314], [0.0, 3.973, 8.314], [-9.834, 7.946, 9.689], [-7.024, 7.946, 9.693], [-4.213, 3.974, 9.693], [-7.022, 3.974, 9.691], [-1.406, 3.973, 9.691], [-12.643, 7.948, 9.693], [1.404, 3.973, 9.693], [-9.833, 9.933, 9.664], [-9.833, 5.959, 9.664], [-4.213, 5.961, 9.668], [-7.022, 5.96, 9.666], [-1.405, 5.96, 9.668], [1.404, 1.988, 9.666], [-1.406, 1.987, 9.668], [-11.236, 9.936, 11.128], [-8.431, 9.931, 11.126], [-5.613, 5.964, 11.131], [-8.426, 5.957, 11.125], [-2.809, 5.963, 11.132], [-0.005, 1.987, 11.131], [-2.809, 1.982, 11.133], [-11.234, 7.948, 11.175], [-8.435, 7.942, 11.17], [-5.617, 3.977, 11.178], [-5.613, 7.947, 11.171], [-2.809, 3.973, 11.172], [2.811, 3.977, 11.17], [-0.003, 3.972, 11.176], [-9.832, 7.934, 12.47], [-7.03, 7.944, 12.474], [-4.21, 3.97, 12.478], [-7.027, 3.988, 12.476], [-1.41, 3.976, 12.474], [-12.637, 7.963, 12.478], [1.415, 3.961, 12.478], [-9.834, 9.935, 12.372], [-9.831, 5.951, 12.37], [-4.206, 5.964, 12.387], [-7.015, 5.964, 12.38], [-1.405, 5.959, 12.387], [-12.648, 9.938, 12.378], [-1.412, 1.985, 12.389], [-2.305, 9.992, 15.204], [-2.561, 7.102, 15.114], [-4.601, 11.804, 15.059], [-4.855, 8.908, 15.131], [-9.707, 9.634, 15.212], [-7.156, 10.725, 15.167], [-12.014, 11.444, 15.074], [-9.453, 12.52, 15.089], [-14.303, 13.254, 15.168], [-11.749, 14.331, 15.194], [-14.049, 16.138, 15.048], [-4.198, 7.43, 17.505], [-1.641, 8.487, 17.494], [-6.504, 9.211, 17.479], [-3.958, 10.32, 17.484], [-8.8, 11.05, 17.504], [-6.235, 12.108, 17.508], [-11.098, 12.82, 17.487], [-8.561, 13.927, 17.476], [-13.405, 14.662, 17.493], [-13.646, 11.76, 17.507], [-15.962, 13.553, 17.476], [-3.311, 8.812, 19.836], [-3.567, 5.922, 19.836], [-5.61, 10.618, 19.836], [-5.865, 7.728, 19.836], [-7.909, 12.424, 19.836], [-8.164, 9.534, 19.836], [-10.207, 14.23, 19.836], [-10.463, 11.34, 19.836], [-12.506, 16.036, 19.836], [-12.761, 13.146, 19.836], [-15.06, 14.952, 19.836], [-2.375, 10.136, 22.189], [-2.63, 7.246, 22.189], [-4.673, 11.942, 22.189], [-4.929, 9.052, 22.189], [-9.782, 9.775, 22.189], [-7.228, 10.858, 22.189], [-12.08, 11.581, 22.189], [-9.526, 12.664, 22.189], [-14.379, 13.387, 22.189], [-11.825, 14.47, 22.189], [-14.124, 16.276, 22.189]]}, "run_times": ["search of a film's placings with PET-MAD (128 atoms): 60 s on 16 vCPUs (AMD EPYC).", "r²SCAN+rVV10 relaxation of a slab, 5 runs (44 to 128 atoms): 65 to 221 s each on 16 vCPUs (AMD EPYC, Intel Xeon).", "r²SCAN+rVV10 levels of a slab (128 atoms): 359 s on 16 vCPUs (Intel Xeon)."]}